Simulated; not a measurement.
{"formula": "Hf2Zn3In3", "space_group": "Pmmm", "property": "Bader charges", "method": {"name": "r²SCAN, with Bader's analysis of the density", "program": "our DFT code", "known_error": "In our tests on over 100 crystals, our DFT code's and VASP's mean charges of an element differed by 0.01 e in the median, and by about 0.3 e at most, in perchlorates, where our DFT code's match a calculation with all the electrons."}, "notes": ["A Bader charge is not an oxidation state: in a salt it's usually smaller, and in an alloy it also counts how the atoms share the space.", "Our own script averages the atoms' charges, and gives any maximum of the density on a bond between two like atoms of a non-metal or metalloid to those atoms.", "Electrons between the atoms, as in an electride, count as an atom's unless the density has a maximum there.", "The values leave out spin–orbit coupling."], "values": {"mean_charges_e": {"Hf": 1.24, "Zn": -0.4, "In": -0.43}, "mean_basin_volumes_Å3": {"Hf": 16.2, "Zn": 17.3, "In": 21.8}}, "structure": {"cell": {"a": 4.188, "b": 4.231, "c": 8.447}, "sites": [["Hf", "2q", 0, 0, 0.2443], ["Zn", "1b", 0.5, 0, 0], ["Zn", "2t", 0.5, 0.5, 0.2363], ["In", "1d", 0.5, 0, 0.5], ["In", "1e", 0, 0.5, 0], ["In", "1g", 0, 0.5, 0.5]], "relaxed_in": "r²SCAN", "starting_structure": "a calculated one from the Alexandria database"}, "ground_state": {"method": "r²SCAN", "program": "our DFT code", "energy_above_hull_meV_per_atom": 11, "magnetic_order": "none"}, "run_times": {"this_property": ["Our DFT code, r²SCAN single point with Bader charges (8 atoms, 600 k-points): 27 s on 4 vCPUs (AMD EPYC)."]}}